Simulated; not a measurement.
{"formula": "HfMn4Sn", "space_group": "F-43m", "property": "orbital make-up of the electronic states", "method": {"name": "r²SCAN, with Löwdin's projections of the states", "program": "our DFT code", "known_error": "In our tests on 61 crystals, our DFT code and VASP agreed within 0.05 eV on a centre and 1 point on a share nine times in ten, but another choice of orbitals often changes a share by 10 to 60% of itself, and typically moves a centre by 0.1 eV, or by 0.3 for an early metal's d and 0.7 for a metal's p."}, "notes": ["Our DFT code projects the states on free atoms' orbitals, made orthogonal by Löwdin's method, and our own script averages over energy, so counts and shares are approximate.", "A shell's centre is the mean energy of the middle 80% of its filled states, over all its element's atoms, and its marks are the means around their 10% and 90% points. Its count includes its share of the bonds, so a formally empty shell has one too.", "Energies are from the Fermi level, and states are counted down to −12 eV, or −17 for Hf 5d, Sn 5s and Sn 5p. A shell may have gaps between its marks, so its centre is a mean and needn't be a level. Weight in a distant band can pull a mark far out, and the centre too.", "Densities of states are of both spins, and are converged to about 5%, except beside narrow peaks and in dips. Those at the Fermi level are averaged over about 0.1 eV, so beside a steep edge they take in its tail.", "The rest of the states lies in shells that aren't named, such as most elements' outer s, or in no orbital, as between the atoms. Most metals' empty p shells aren't projected on, so their neighbours' counts and shares take in part of that weight.", "These states are calculated without spin–orbit coupling, which would split Hf 5d and Sn 5p.", "The remaining notes are on the crystal's structure and ground state.", "r²SCAN can give a metal moments that are too large, or that the real one lacks, and can choose the wrong order.", "r²SCAN's large moments on Mn made several metals' volumes over 5% too large in our tests."], "caution": "The crystal's structure or ground state is in some doubt; see the notes after the results.", "structure": {"cell": {"a": 7.239}, "sites": [["Hf", "4a", 0, 0, 0], ["Mn", "16e", 0.6246, 0.6246, 0.6246], ["Sn", "4c", 0.25, 0.25, 0.25]], "relaxed_in": "r²SCAN", "starting_structure": "a calculated one from the Alexandria database"}, "values": {"filled_shells": {"Hf 5d": {"electrons_per_atom": 3.3, "centre_eV": -2.32, "lower_mark_eV": -5.4, "upper_mark_eV": -0.5}, "Mn 3d": {"electrons_per_atom": 5.8, "centre_eV": -2.61, "lower_mark_eV": -4.3, "upper_mark_eV": -0.9}, "Sn 5s": {"electrons_per_atom": 1.4, "centre_eV": -8.55, "lower_mark_eV": -9.7, "upper_mark_eV": -3.7}, "Sn 5p": {"electrons_per_atom": 3.2, "centre_eV": -3.9, "lower_mark_eV": -6.1, "upper_mark_eV": -1.1}}, "states_at_the_fermi_level_per_eV_per_atom": 0.68, "mean_states_per_eV_per_atom_in_ranges_from_the_fermi_level": {"−1.5 to 0 eV": 0.75, "−0.3 to 0 eV": 0.77, "0 to 0.3 eV": 0.94, "0 to 1.5 eV": 0.86}, "shares_at_the_fermi_level_percent": {"Mn 3d": 64, "Hf 5d": 15, "Sn 5p": 5, "Sn 5s": 1, "the rest": 15}, "states_at_the_fermi_level_per_eV_per_atom_of_its_element": {"Hf 5d": 0.62, "Mn 3d": 0.65, "Sn 5s": 0.05, "Sn 5p": 0.21}}, "ground_state": {"method": "r²SCAN", "program": "our DFT code", "energy_above_hull_meV_per_atom": 61, "magnetic_order": "antiferromagnetic"}, "notes_on_the_results": {"notes": ["Within 1.5 eV of the Fermi level the density of states, per eV and atom and averaged over about 0.1 eV, is highest (1.09) at −1.15 eV. Within 1.5 eV of the Fermi level it is lowest (0.47) at −0.60 eV.", "The remaining notes are on the crystal's structure and ground state.", "In its magnetic order, a distortion strains the crystal by up to 1.1% and shifts atoms by up to 0.03 Å, which is averaged out in the structure that is given."]}, "run_times": {"this_property": ["Our DFT code, r²SCAN single point with density of states (12 atoms, 245 k-points, 1,521-point k-mesh for the density of states, spin-polarised): 47 s on 16 vCPUs (AMD EPYC)."]}}